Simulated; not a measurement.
{"formula": "AgVF6", "space_group": "P4_2/mcm", "property": "Bader charges", "method": {"name": "r²SCAN, with Bader's analysis of the density", "program": "our DFT code", "known_error": "In our tests on over 100 crystals, our DFT code's and VASP's mean charges of an element differed by 0.01 e in the median, and by about 0.3 e at most, in perchlorates, where our DFT code's match a calculation with all the electrons."}, "notes": ["A Bader charge is not an oxidation state: in a salt it's usually smaller, and in an alloy it also counts how the atoms share the space.", "Our own script averages the atoms' charges, and gives any maximum of the density on a bond between two like atoms of a non-metal or metalloid to those atoms.", "The remaining notes are on the crystal's structure and ground state.", "r²SCAN puts Cu's and Ag's filled d levels too high, so such a compound's gap is typically 1 to 2 eV too narrow, and can close."], "caution": "The crystal's structure or ground state is in some doubt; see the notes after the results.", "values": {"mean_charges_e": {"Ag": 0.95, "V": 2.61, "F": -0.59}, "mean_basin_volumes_Å3": {"Ag": 18.9, "V": 5.8, "F": 13.4}}, "structure": {"cell": {"a": 4.79, "c": 9.139}, "sites": [["Ag", "2b", 0, 0, 0.25], ["V", "2c", 0.5, 0.5, 0], ["F", "4i", 0.236, 0.236, 0], ["F", "8o", 0.3128, 0.3128, 0.3624]], "relaxed_in": "r²SCAN", "starting_structure": "a guess, made by putting other elements into another crystal's structure, and relaxing or resizing it with learned potentials"}, "ground_state": {"method": "r²SCAN", "program": "our DFT code", "energy_above_hull_meV_per_atom": 7, "magnetic_order": "none"}, "notes_on_the_results": {"notes": ["The remaining notes are on the crystal's structure and ground state.", "The crystal lies 7 meV per atom above another structure of this formula, one from Alexandria in space group R-3."]}, "run_times": {"this_property": ["Our DFT code, r²SCAN single point with Bader charges (16 atoms, 192 k-points): 14 s on 4 vCPUs (AMD EPYC)."]}}